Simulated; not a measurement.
{"title": "Diffusion of Mg through CuAl₂, by Al vacancies", "series": ["Guests in CuAl₂, on the Al site", "Mg in intermetallic compounds, on a host atom's site"], "method": "Plane-wave PAW DFT in our DFT code, in a neutral periodic cell of the ideal crystal, of fixed size, at 0 K, with no zero-point energy or spin–orbit coupling. The learned potential PET-MAD-S 1.6 proposed starting structures, and gives none of the values. r²SCAN relaxed them with quicker settings: a 2×2×2 k-mesh, a smearing of 0.2 eV, coarser grids, larger cores for a host's late metals, and plane waves that fade out around 390 eV. r²SCAN's energies are single points at those structures, on a 6×6×5 mesh (interpolated from a coarser one) with that cutoff at 450 eV and a search for lower electronic and magnetic states, and are extrapolated from a smearing of 0.1 eV to none. PBEsol, RPBE and optB86b-vdW gave single points on the coarse mesh, with spin only where r²SCAN has moments and with those structures stretched to each one's own lattice, and take r²SCAN's correction for the mesh.", "search": "The potential found 21 forms and tried 73 paths between them. r²SCAN then made 16 relaxations, screened the saddles that could matter by single points, and made 11 climbing-image elastic bands, from bent starts. No saddle's vibrations were calculated. The search allows one vacancy, within 5.9 Å of the guest, and at most one host atom on a wrong site, so it leaves out clusters of vacancies. This is diffusion through the perfect lattice, while in a real film grain boundaries are often much faster.", "definitions": "The migration barrier is the highest saddle of the lowest path found on which the guest can travel without end, over the defect's lowest form. The pair has to travel as a whole, so the vacancy must also get round the guest, or leave it and come back. A binding energy is positive where the two attract. The activation energies are the highest saddle over the lone guest on its site, with and without the cost of making the vacancy, and hold at low temperature while few guests are paired. But where a vacancy costs less than the binding energy, most guests on these sites are paired in equilibrium, so the one with equilibrium vacancies counts from the pair, and equals the migration barrier. Clusters aren't allowed for. A guest that prefers another sort of site has to pay that difference too. A removed host atom goes to a reservoir at either of two limits. Each is where the host meets that pure element (face-centred cubic Cu; face-centred cubic Al) or, if that comes first, where the other element's vacancies cost nothing. Each method has its own limits, which are named as in r²SCAN. These are outer bounds, which ignore antisites, the host's other compounds and any that the guest would form. A relaxation volume is by how much the defect would swell the crystal at a fixed shape (which the bulk modulus also assumes), and directions are on the conventional cell's three axes.", "known_errors": "Against measurements, the main method's activation energies with equilibrium vacancies, taken at a pure element's chemical potential or midway between the two and not at these records' narrower limits, were 51% off on average (2.25 eV, and at worst 101% too high, for Mo in MoSi₂) for 10 cases in TiC, ZrC, NbC, NiAl, MoSi₂, TiSi₂, CoSi₂ and TiN, and 9 were too high. That misses our mark for the values. The other functionals erred alike. The cell's size and the search's limits explain a part. The rest, which wasn't tested, is probably that real samples are off stoichiometry, and diffuse by clusters of defects or along boundaries. So diffusion in a real film may be many decades faster. The barrier wasn't checked apart from the other terms. In tests, a final mesh 1.6 times as dense moved 9 barriers by 0.01 eV on average (0.4% of their size, and 0.03 eV at most), and 21 vacancies' formation energies by 0.03 eV on average (1.4% of their size, and 0.13 eV at most). Cells of twice the size moved 14 barriers by 0.09 eV on average (3.0% of their size, and 0.39 eV at most), and 12 vacancies' formation energies by 0.07 eV on average (2.3% of their size, and 0.29 eV at most). VASP in our DFT code's place moved 7 barriers by 0.01 eV on average (0.3% of their size, and 0.02 eV at most), and 4 vacancies' formation energies by 0.01 eV on average (0.3% of their size, and 0.02 eV at most). The search can miss a lower path or form. Of 53 routes that a test searched again, twice as hard and with other potentials, 4 ended with a saddle or a resting form over 0.1 eV lower, and 2 with one that much higher, by up to 23% of the barrier. Binding energies are less sure in proportion. The denser mesh moved 7 of them by 0.03 eV on average (9% of their size, and 0.06 eV at most), and the larger cells moved 10 by 0.04 eV (10%, and 0.14 eV at most).", "doubts": ["Some of these results are doubtful; see the notes after them."], "host": {"name": "CuAl₂", "structure": "the θ phase", "space_group": "I4/mcm (140)", "r²SCAN lattice constants, Å": [6.001, 6.001, 4.801], "r²SCAN bulk modulus, GPa": 114, "supercell": "96 sites, at least 12 Å from their images", "formation energy, eV per atom": {"r²SCAN": -0.16, "PBEsol": -0.17, "RPBE": -0.15, "optB86b-vdW": -0.16}, "r²SCAN mean Bader charges, e": {"Cu": -2.1, "Al": 1.06}, "r²SCAN chemical potentials, in eV from the pure elements'": {"Cu-rich": {"Cu": 0.0, "Al": -0.24}, "Al-rich": {"Cu": -0.48, "Al": 0.0}}}, "values": {"migration barrier, eV": {"r²SCAN": 1.02, "PBEsol": 1.03, "RPBE": 1.01, "optB86b-vdW": 0.97}, "vacancy's formation energy, eV": {"against pure Al": {"r²SCAN": 1.33, "PBEsol": 1.5, "RPBE": 1.3, "optB86b-vdW": 1.4}, "Cu-rich": {"r²SCAN": 1.09, "PBEsol": 1.24, "RPBE": 1.07, "optB86b-vdW": 1.16}, "Al-rich": {"r²SCAN": 1.33, "PBEsol": 1.5, "RPBE": 1.3, "optB86b-vdW": 1.4}}, "activation energy with equilibrium vacancies, eV": {"Cu-rich": {"r²SCAN": 1.58, "PBEsol": 1.72, "RPBE": 1.55, "optB86b-vdW": 1.6}, "Al-rich": {"r²SCAN": 1.82, "PBEsol": 1.98, "RPBE": 1.77, "optB86b-vdW": 1.84}}, "binding energy of the lowest pair, eV": {"r²SCAN": 0.53, "PBEsol": 0.55, "RPBE": 0.54, "optB86b-vdW": 0.52}, "activation energy at a fixed concentration of vacancies, eV": {"r²SCAN": 0.5, "PBEsol": 0.48, "RPBE": 0.47, "optB86b-vdW": 0.44}, "r²SCAN binding energy of a pair 5.78 Å apart, partly with the quicker settings, eV": 0.06, "the path's highest hop that moves the guest": {"in which": "the guest moves 2.48 Å", "its top over the lowest pair, eV": {"r²SCAN": 0.78, "PBEsol": 0.77, "RPBE": 0.78, "optB86b-vdW": 0.76}}, "directions": "That barrier is for travel along [0 0 1] or any equivalent. A vacancy that goes further than 5.9 Å from the guest wasn't tried, and might open more directions at that barrier.", "migration barrier within the (1 1 0) plane or any equivalent (an upper bound), eV": {"r²SCAN": 1.06, "PBEsol": 1.03, "RPBE": 1.01, "optB86b-vdW": 0.97}, "migration barrier in all three dimensions (an upper bound), eV": {"r²SCAN": 1.47, "PBEsol": 1.49, "RPBE": 1.32, "optB86b-vdW": 1.34}, "agreement": "r²SCAN, PBEsol, RPBE and optB86b-vdW put the migration barrier from 0.97 to 1.03 eV, a spread of 6% of r²SCAN's value."}, "rates": {"about": "Each is log₁₀ of a rate in s⁻¹, as ν exp(−E/kT) with that functional's energy. ν is 3.9 THz, the frequency in a sine-shaped well of the limiting hop's r²SCAN height, length and mass. That leaves out the entropy and the number of equivalent hops, which can add two or more decades, and an error of 0.1 eV is 0.75 decades at 400 °C.", "one pair's passages over the highest saddle": {"100 °C": {"r²SCAN": -1.2, "PBEsol": -1.3, "RPBE": -1.1, "optB86b-vdW": -0.5}, "400 °C": {"r²SCAN": 4.9, "PBEsol": 4.9, "RPBE": 5.0, "optB86b-vdW": 5.3}, "800 °C": {"r²SCAN": 7.8, "PBEsol": 7.8, "RPBE": 7.8, "optB86b-vdW": 8.0}}}, "the lowest form, in r²SCAN": {"form": "The guest is on a site of Al, 0.49 Å from its centre. Empty site: Al (2.2 Å from the guest).", "guest's nearest atoms' distances, Å": {"Cu": [2.75, 2.75, 2.75, 2.75], "Al": [2.94, 2.94, 2.94, 2.94, 3.06, 3.06, 3.11, 3.11]}, "guest's Bader charge, e": 1.6, "guest's Bader volume, Å³": 6.4, "guest's moment, μB": 0.0, "relaxation volume, Å³": -2.1, "atoms around the guest (x y z from it, Å)": "Cu -0.63 -2.39 -1.20; Cu -0.63 -2.39 1.20; Cu 2.39 0.63 -1.20; Cu 2.39 0.63 1.20; Al -1.57 -0.34 2.46; Al -1.57 -0.34 -2.46; Al 0.34 1.57 2.46; Al 0.34 1.57 -2.46; Al -2.69 -1.47 0.00; Al 1.47 2.69 0.00; Al 1.42 -1.42 -2.38; Al 1.42 -1.42 2.38"}, "the highest saddle, in r²SCAN": {"on a hop in which": "an atom of Al moves 2.56 Å", "that atom's nearest atoms' distances, Å": {"Cu": [2.32, 2.33], "Al": [2.78, 2.78, 2.79, 2.8]}, "guest's nearest atoms' distances, Å": {"Cu": [2.62, 2.62, 2.62, 2.62], "Al": [2.86, 2.93, 2.96, 3.05, 3.05, 3.06, 3.06, 3.13, 3.13, 3.25, 3.25]}, "guest's Bader charge, e": 1.58, "guest's Bader volume, Å³": 5.7, "guest's moment, μB": 0.0, "relaxation volume, Å³": 3.0, "atoms around the guest (x y z from it, Å)": "Cu 2.13 0.91 1.21; Cu -0.91 -2.13 1.21; Cu 2.13 0.92 -1.22; Cu -0.92 -2.13 -1.22; Al -2.02 2.02 -0.01; Al 1.15 -1.15 -2.43; Al 1.18 -1.18 2.44; Al 0.04 1.86 2.41; Al -1.86 -0.04 2.41; Al 0.03 1.86 -2.43; Al -1.86 -0.03 -2.43; Al 1.11 2.92 0.00; Al -2.92 -1.11 0.00; Al 1.11 -3.05 -0.01; Al 3.05 -1.11 -0.01"}, "path": {"about": "Energies here are r²SCAN's with the quicker settings, over form A, which is the lowest with the final ones. These hops can be repeated without end, and each round advances the guest by 2.4 Å along [0 0 1] on average.", "forms": {"A": {"energy, eV": 0.0, "form": "The guest is on a site of Al, 0.49 Å from its centre. Empty site: Al (2.2 Å from the guest)."}, "B": {"energy, eV": 0.38, "form": "The guest is on a site of Al, 0.19 Å from its centre. Empty site: Al (2.7 Å from the guest)."}, "C": {"energy, eV": 0.48, "form": "The guest is on a site of Al, 0.06 Å from its centre. Empty site: Al (4.9 Å from the guest)."}, "D": {"energy, eV": 0.47, "form": "The guest is on a site of Al, 0.04 Å from its centre. Empty site: Al (5.8 Å from the guest)."}}, "hops": [{"from": "B", "to": "C", "in which": "an atom of Al moves 2.67 Å", "top, eV": 0.95}, {"from": "C", "to": "D", "in which": "an atom of Al moves 2.56 Å", "top, eV": 1.03}, {"from": "D", "to": "C", "in which": "an atom of Al moves 2.56 Å", "top, eV": 1.03}, {"from": "C", "to": "B", "in which": "an atom of Al moves 2.67 Å", "top, eV": 0.95}, {"from": "B", "to": "B", "in which": "the guest moves 2.48 Å", "top, eV": 0.79}]}, "notes_on_the_results": {"doubts": ["A host atom's hop limits the path, and atoms can take wrong sites well under its top. Cycles with two host atoms on wrong sites weren't tried, so the barrier is an upper bound."]}, "run_times": ["r²SCAN relaxation of the perfect supercell, in our DFT code (96 atoms): 31 s on 16 vCPUs (AMD EPYC).", "r²SCAN single points at the full cutoff, on the fine mesh with a search for lower electronic states, and on the coarse mesh, in our DFT code, 3 runs (95 to 96 atoms): 381 to 597 s each on 16 vCPUs (AMD EPYC, Intel Xeon 6975P-C).", "single points in PBEsol, RPBE, optB86b-vdW, in our DFT code, 3 runs (95 to 96 atoms): 53 to 189 s each on 8 vCPUs (AMD EPYC, AMD EPYC 9755).", "relaxations of a reference crystal or molecule in each functional, in our DFT code, 8 runs (1 to 6 atoms): 5 to 119 s each on 8 vCPUs (AMD EPYC).", "a search for forms and paths with the learned potential PET-MAD-S 1.6, which only proposes structures (95 atoms): 340 s on 8 vCPUs (Intel Xeon).", "a stretch of the search for the lowest path, which is many r²SCAN relaxations and elastic bands, in our DFT code (95 atoms): 225 s on one H100.", "r²SCAN single points at the full cutoff, on the fine mesh with a search for lower electronic states, and on the coarse mesh, in our DFT code, 9 runs (95 atoms): 24 to 40 s each on one H100.", "single points in PBEsol, RPBE, optB86b-vdW, in our DFT code (95 atoms): 38 s on one H100.", "a search for single sites' forms with the learned potential PET-MAD-S 1.6, which only proposes structures, 2 runs (95 to 96 atoms): 56 to 171 s each on 4 vCPUs (Intel Xeon).", "r²SCAN relaxations of one site, in our DFT code, 2 runs (95 to 96 atoms): 28 to 47 s each on 8 vCPUs (AMD EPYC)."]}